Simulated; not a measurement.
{"formula": "LiTi2O4", "space_group": "Fd-3m", "property": "formation and cohesive energy", "units": {"formation energy": "eV per atom", "cohesive energy": "eV per atom"}, "notes": ["The measured volume is a single paper's, mostly at room temperature, and other papers' can differ from it by 1 or 2%.", "These energies are for 0 K, without zero-point motion, and without spin–orbit coupling unless their method names it.", "The starting structure is a measured one from the Crystallography Open Database, with 14 atoms in the primitive cell.", "The ground states with a U are in r²SCAN+U (U = 1.4 eV on Ti).", "Each ground state has the lowest of a few collinear magnetic orders, which needn't be the real crystal's.", "A method without structure_from relaxed the crystal itself. Its time sums all of its runs on this crystal, with any search of magnetic orders. A method with structure_from starts from that ground state, whose runs its time leaves out, and so does one with relaxed_again_from, which then relaxes the crystal by its own method. Runs on elements and free atoms, which many crystals share, are mostly left out too. Machines differ, so like runs' times can differ severalfold. K-points are counted before symmetry."], "notes_on_several_methods": [{"methods": ["LAK", "MS2", "r²SCAN", "r²SCAN+D3", "r²SCAN+D4", "r²SCAN+rVV10", "SCAN"], "note": "The ground state's runs didn't search the filling of the open d or f shell, so a state of lower energy, perhaps with a gap, may have been missed."}], "calculated": {"the local density approximation": [{"method": "LDA", "program": "our DFT code", "notes": ["Its PAW files were made for PBE, and in tests two programs' LDA formation energies typically differed by 0.01 eV per atom, and by 0.02 in oxides."], "values": {"formation energy": -3.195}, "volume_above_measured_percent": -4.6, "magnetic_order": "none", "vCPU_hours": 0.15, "longest_run": "Our DFT code, LDA relaxation (14 atoms, 7×7×7 k-mesh, spin-polarised, 5 steps): 13 s on 16 vCPUs (AMD EPYC)"}], "GGAs": [{"method": "BLYP", "program": "our DFT code", "values": {"formation energy": -3.001}, "volume_above_measured_percent": 4.7, "magnetic_order": "none", "vCPU_hours": 0.12, "longest_run": "Our DFT code, BLYP single point (28 atoms, 64 k-points, spin-polarised, light settings): 11 s on 4 vCPUs (AMD EPYC)"}, {"method": "PBE", "program": "our DFT code", "values": {"formation energy": -2.856}, "volume_above_measured_percent": 1.9, "magnetic_order": "none", "vCPU_hours": 0.12, "longest_run": "Our DFT code, PBE single point (28 atoms, 64 k-points, spin-polarised, light settings): 10 s on 4 vCPUs (AMD EPYC)"}, {"method": "PBEsol", "program": "our DFT code", "values": {"formation energy": -2.936}, "volume_above_measured_percent": -1.4, "magnetic_order": "none", "vCPU_hours": 0.11, "longest_run": "Our DFT code, PBEsol single point (28 atoms, 64 k-points, spin-polarised, light settings): 10 s on 4 vCPUs (AMD EPYC)"}, {"method": "revPBE", "program": "our DFT code", "values": {"formation energy": -2.71}, "volume_above_measured_percent": 4.1, "magnetic_order": "none", "vCPU_hours": 0.12, "longest_run": "Our DFT code, revPBE single point (28 atoms, 64 k-points, spin-polarised, light settings): 12 s on 4 vCPUs (AMD EPYC)"}, {"method": "RPBE", "program": "our DFT code", "values": {"formation energy": -2.698}, "volume_above_measured_percent": 4.8, "magnetic_order": "none", "vCPU_hours": 0.13, "longest_run": "Our DFT code, RPBE single point (28 atoms, 64 k-points, spin-polarised, light settings): 12 s on 4 vCPUs (AMD EPYC)"}], "GGAs with dispersion forces": [{"method": "BEEF-vdW", "program": "VASP 6.6.1", "values": {"formation energy": -2.869}, "volume_above_measured_percent": 2.6, "magnetic_order": "none"}, {"method": "optB86b-vdW", "program": "VASP 6.6.1", "values": {"formation energy": -3.041}, "volume_above_measured_percent": -0.2, "magnetic_order": "none"}, {"method": "optB88-vdW", "program": "VASP 6.6.1", "values": {"formation energy": -3.129}, "volume_above_measured_percent": 0.6, "magnetic_order": "none"}, {"method": "PBE+D3", "program": "our DFT code", "values": {"formation energy": -2.896}, "volume_above_measured_percent": -1.1, "magnetic_order": "none", "vCPU_hours": 0.12, "longest_run": "Our DFT code, PBE+D3 single point (28 atoms, 64 k-points, spin-polarised, light settings): 10 s on 4 vCPUs (AMD EPYC)"}, {"method": "rev-vdW-DF2", "program": "VASP 6.6.1", "values": {"formation energy": -3.031}, "volume_above_measured_percent": 0.0, "magnetic_order": "none"}, {"method": "revPBE+D3", "program": "our DFT code", "values": {"formation energy": -2.797}, "volume_above_measured_percent": -1.7, "magnetic_order": "none", "vCPU_hours": 0.13, "longest_run": "Our DFT code, revPBE+D3 single point (28 atoms, 64 k-points, spin-polarised, light settings): 11 s on 4 vCPUs (AMD EPYC)"}, {"method": "rVV10", "program": "VASP 6.6.1", "values": {"formation energy": -3.041}, "volume_above_measured_percent": 2.4, "magnetic_order": "none"}, {"method": "vdW-DF-cx", "program": "VASP 6.6.1", "values": {"formation energy": -2.985}, "volume_above_measured_percent": -0.6, "magnetic_order": "none"}, {"method": "vdW-DF2", "program": "VASP 6.6.1", "values": {"formation energy": -3.169}, "volume_above_measured_percent": 6.0, "magnetic_order": "none"}, {"method": "vdW-DF3-opt2", "program": "VASP 6.6.1", "values": {"formation energy": -3.065}, "volume_above_measured_percent": -0.5, "magnetic_order": "none"}], "meta-GGAs": [{"method": "LAK", "program": "VASP 6.6.1", "notes": ["Its formation energy is from bcc Li (space group Im-3m), ω-Ti (space group P6/mmm, ferrimagnetic in LAK, unlike the real metal; LAK puts this form 16 meV per atom lower than hcp Ti) and O₂ molecules."], "values": {"formation energy": -3.109}, "volume_above_measured_percent": 1.8, "magnetic_order": "ferromagnetic, undecided"}, {"method": "MS2", "program": "VASP 6.6.1", "notes": ["In our tests on magnetic metals, MS2's runs in VASP on one structure settled in states up to 0.17 eV per atom apart."], "values": {"formation energy": -2.968}, "volume_above_measured_percent": -0.7, "magnetic_order": "ferromagnetic, undecided"}, {"method": "r²SCAN", "program": "our DFT code", "notes": ["Its formation energy is from bcc Li (space group Im-3m), ω-Ti (space group P6/mmm, lower in r²SCAN than its usual form) and O₂ molecules."], "values": {"formation energy": -3.102, "cohesive energy": 6.29}, "volume_above_measured_percent": -0.1, "magnetic_order": "ferromagnetic, undecided", "vCPU_hours": 0.19, "longest_run": "Our DFT code, r²SCAN single point with band energies (14 atoms, 9×9×9 k-mesh, bands at 68 k-points, spin-polarised): 16 s on 16 vCPUs (Intel Xeon)"}, {"method": "r²SCAN", "program": "VASP 6.6.1", "notes": ["Its formation energy is from bcc Li (space group Im-3m), ω-Ti (space group P6/mmm, lower in r²SCAN than its usual form) and O₂ molecules."], "values": {"formation energy": -3.116, "cohesive energy": 6.28}, "volume_above_measured_percent": -0.4, "magnetic_order": "ferromagnetic, undecided"}, {"method": "r²SCAN+D3", "program": "our DFT code", "values": {"formation energy": -3.125}, "volume_above_measured_percent": -1.4, "magnetic_order": "ferromagnetic, undecided", "vCPU_hours": 0.16, "longest_run": "Our DFT code, r²SCAN+D3 single point (28 atoms, 64 k-points, spin-polarised, light settings): 12 s on 4 vCPUs (AMD EPYC)"}, {"method": "r²SCAN+D4", "program": "our DFT code", "values": {"formation energy": -3.148}, "volume_above_measured_percent": -0.9, "magnetic_order": "ferromagnetic, undecided", "vCPU_hours": 0.13, "longest_run": "Our DFT code, r²SCAN+D4 single point (28 atoms, 64 k-points, spin-polarised, light settings): 12 s on 4 vCPUs (AMD EPYC)"}, {"method": "r²SCAN+rVV10", "program": "our DFT code", "values": {"formation energy": -3.143, "cohesive energy": 6.41}, "volume_above_measured_percent": -0.9, "magnetic_order": "ferromagnetic, undecided", "vCPU_hours": 0.21, "longest_run": "Our DFT code, r²SCAN+rVV10 relaxation (14 atoms, 7×7×7 k-mesh, spin-polarised, 4 steps): 10 s on 16 vCPUs (AMD EPYC)", "notes_on_the_results": {"notes": ["Its formation energy is from bcc Li (space group Im-3m), ω-Ti (space group P6/mmm, lower in r²SCAN+rVV10 than its usual form) and O₂ molecules."]}}, {"method": "SCAN", "program": "VASP 6.6.1", "notes": ["Its formation energy is from bcc Li (space group Im-3m), ω-Ti (space group P6/mmm, ferrimagnetic in SCAN, unlike the real metal; SCAN puts this form 27 meV per atom lower than hcp Ti) and O₂ molecules."], "values": {"formation energy": -3.144}, "volume_above_measured_percent": -0.8, "magnetic_order": "ferromagnetic, undecided"}], "functionals with a Hubbard U": [{"method": "r²SCAN+U", "program": "our DFT code", "is_fitted_to_such_measurements": true, "notes": ["The reference energies of O₂, F₂, Cl₂ and each metal with a U, and most values of U, were fitted to measured formation enthalpies, which may have included this crystal's."], "values": {"formation energy": -3.072}, "volume_above_measured_percent": 1.7, "magnetic_order": "ferrimagnetic", "vCPU_hours": 6.8, "longest_run": "Our DFT code, r²SCAN+U relaxation (28 atoms, 392 k-points, spin-polarised, 11 steps): 4.0 min on 16 vCPUs (AMD EPYC)", "notes_on_the_results": {"notes": ["Its relaxed structure has space group Imma, to within 0.1 Å.", "Its ground state is ferrimagnetic by opposed spins, unequal in size or number, on sites that are all alike in the starting structure."]}}], "hybrid functionals": [{"method": "HSE06+D3", "program": "our DFT code", "values": {"formation energy": -3.003}, "volume_above_measured_percent": -2.5, "magnetic_order": "ferrimagnetic, undecided", "vCPU_hours": 179, "longest_run": "Our DFT code, HSE06+D3 relaxation (28 atoms, 54 k-points, spin-polarised, 18 steps): 4.1 h on 16 vCPUs (AMD EPYC)", "notes_on_the_results": {"notes": ["Its formation energy is from bcc Li (space group Im-3m), ω-Ti (space group P6/mmm, ferrimagnetic in the lowest state that our search found in HSE06+D3, unlike the real metal; HSE06+D3 puts this form 37 meV per atom lower than hcp Ti) and O₂ molecules.", "Its ground state is ferrimagnetic by opposed spins, unequal in size or number, on sites that are all alike in the starting structure."]}}, {"method": "HSEsol", "program": "our DFT code", "values": {"formation energy": -3.053}, "volume_above_measured_percent": -1.4, "magnetic_order": "ferromagnetic", "vCPU_hours": 97, "longest_run": "Our DFT code, HSEsol relaxation (28 atoms, 54 k-points, spin-polarised, 8 steps): 65 min on 16 vCPUs (AMD EPYC)", "notes_on_the_results": {"notes": ["Its formation energy is from bcc Li (space group Im-3m), ω-Ti (space group P6/mmm, ferrimagnetic in the lowest state that our search found in HSEsol, unlike the real metal; HSEsol puts this form 27 meV per atom lower than hcp Ti) and O₂ molecules."]}}, {"method": "r²SCAN0", "program": "our DFT code", "values": {"formation energy": -3.167}, "volume_above_measured_percent": 0.6, "magnetic_order": "ferrimagnetic", "vCPU_hours": 84, "longest_run": "Our DFT code, r²SCAN0 relaxation (28 atoms, 54 k-points, spin-polarised, 9 steps): 1.7 h on 16 vCPUs (AMD EPYC)", "notes_on_the_results": {"notes": ["Its formation energy is from bcc Li (space group Im-3m), ω-Ti (space group P6/mmm, ferrimagnetic in the lowest state that our search found in r²SCAN0, unlike the real metal; r²SCAN0 puts this form 99 meV per atom lower than hcp Ti) and O₂ molecules.", "Its ground state is ferrimagnetic by opposed spins, unequal in size or number, on sites that are all alike in the starting structure."]}}]}, "without_a_value": [{"methods": ["AM05 in VASP"], "why": "It ran, and gave no value of this that we count. Its report says: Elemental O couldn't be calculated in AM05, so there is no formation energy."}, {"methods": ["revTPSS in VASP"], "why": "Our set-up doesn't run it."}, {"methods": ["OFR2 in VASP"], "why": "Our set-up doesn't run it."}, {"methods": ["r²SCAN-L in VASP"], "why": "Our set-up doesn't run it."}]}